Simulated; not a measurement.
{"formula": "CaY4", "space_group": "I4/m", "property": "Bader charges", "method": {"name": "r²SCAN, with Bader's analysis of the density", "program": "our DFT code", "known_error": "In our tests on over 100 crystals, our DFT code's and VASP's mean charges of an element differed by 0.01 e in the median, and by about 0.3 e at most, in perchlorates, where our DFT code's match a calculation with all the electrons."}, "notes": ["A Bader charge is not an oxidation state: in a salt it's usually smaller, and in an alloy it also counts how the atoms share the space.", "Our own script averages the atoms' charges, and gives any maximum of the density on a bond between two like atoms of a non-metal or metalloid to those atoms.", "Electrons between the atoms, as in an electride, count as an atom's unless the density has a maximum there.", "The remaining notes are on the crystal's structure and ground state.", "r²SCAN can give a metal moments that are too large, or that the real one lacks, and can choose the wrong order."], "structure": {"cell": {"a": 8.046, "c": 5.416}, "sites": [["Ca", "2a", 0, 0, 0], ["Y", "8h", 0.1925, 0.4015, 0]], "relaxed_in": "r²SCAN", "starting_structure": "a calculated one from the Alexandria database"}, "values": {"mean_charges_e": {"Ca": 1.09, "Y": -0.2}, "mean_basin_volumes_Å3": {"Ca": 18.3, "Y": 38.6}, "electrons_outside_the_atoms_per_formula_unit": 0.27}, "ground_state": {"method": "r²SCAN", "program": "our DFT code", "energy_above_hull_meV_per_atom": 119, "magnetic_order": "antiferromagnetic"}, "notes_on_the_results": {"notes": ["The density has maxima away from the nuclei, whose 0.27 electrons per formula unit belong to no atom."]}, "run_times": {"this_property": ["Our DFT code, r²SCAN single point with Bader charges, 2 runs (10 atoms, 250 k-points, spin-polarised): 34 to 43 s each on 16 vCPUs (AMD EPYC)."]}}